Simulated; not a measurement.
{"formula": "RaVSi2O7", "space_group": "I4/mmm", "property": "altermagnetism and spin splitting", "method": {"name": "r²SCAN+U (U = 1 eV on V)", "program": "dft", "known_error": "Its classing of a given order agreed with a second analysis for all 137 antiferromagnets in our tests, so it is as sure as the calculated order and structure."}, "notes": ["The values leave out spin–orbit coupling.", "The remaining notes are on the crystal's structure and ground state.", "Nearly all the compounds of Ra from which the hull is built are copies of like elements' compounds, so a missing competing phase is likelier than usual.", "r²SCAN+U can choose the wrong magnetic order, or give one to a crystal that really has none.", "A U can give moments to a compound with one d electron that really has none, as it does the metal SrVO₃, and VO₂, whose ions really pair."], "structure": {"cell": {"a": 7.107, "c": 11.582}, "sites": [["Ra", "4d", 0, 0.5, 0.25], ["V", "4e", 0, 0, 0.3421], ["Si", "8h", 0.2245, 0.2245, 0], ["O", "4e", 0, 0, 0.2034], ["O", "8i", 0.2694, 0, 0], ["O", "16m", 0.1889, 0.1889, 0.3829]], "relaxed_in": "r²SCAN+U (U = 1 eV on V)", "starting_structure": "a guess, made by putting other elements into another crystal's structure, with its cell estimated from like compounds, by learned potentials and a fit to DFT's volumes"}, "values": {"is_altermagnet": false, "largest_spin_moment_within_a_sphere_μB": 0.7}, "ground_state": {"method": "r²SCAN+U", "program": "dft", "energy_above_hull_meV_per_atom": 0, "magnetic_order": "antiferromagnetic"}, "notes_on_the_results": {"notes": ["In the calculated order, spins are opposed in all of the V–V pairs at 3.66 Å. The real crystal's pattern can be another.", "It isn't an altermagnet, since an inversion takes one spin's atoms to the other's, which makes the two spins' bands the same at every k-point. None of the orders that were searched is one.", "The remaining notes are on the crystal's structure and ground state.", "The crystal's relaxation began in space group I4/m with 22 atoms in the primitive cell, and ended within 0.03 Å of the higher symmetry of space group I4/mmm."]}}